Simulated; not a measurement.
{"formula": "C8H6Mn2O6S3", "space_group": "P2_1/m", "property": "electric field gradients and quadrupole couplings", "method": {"name": "r²SCAN+rVV10", "program": "dft", "known_error": "In our tests on 74 crystals, 83 quadrupole couplings of various elements lay typically 10% from the measured ones, and within 25% four times in five, though small ones can be far off."}, "notes": ["The gradients are for atoms at rest. Vzz is the tensor's principal value of largest size. A coupling is the size of eQVzz/h, for the isotope's tabulated quadrupole moment Q (Stone, IAEA, INDC(NDS)-0833, 2021). A site's number counts its element's sites in the structure's order.", "Our tests had no ²H. Where water or a CH₃, NH₃ or NH₄ group turns, a measured coupling is an average, and can be far smaller.", "The remaining notes are on the crystal's structure and ground state.", "In a crystal of molecules, the gap in r²SCAN+rVV10 was typically 35 to 45% narrower than by G₀W₀ in our tests."], "caution": "Some of these results are doubtful; see the notes after them.", "structure": {"cell": {"a": 8.253, "b": 10.413, "c": 8.789, "beta": 113.69}, "sites": [["Mn", "2e", 0.1293, 0.25, 0.2537], ["Mn", "2e", 0.8229, 0.25, 0.8486], ["H", "4f", 0.2371, 0.5298, 0.8647], ["H", "4f", 0.2767, 0.6238, 0.713], ["H", "4f", 0.4343, 0.6243, 0.9247], ["C", "2e", 0.3639, 0.25, 0.3339], ["C", "2e", 0.8683, 0.25, 0.6659], ["C", "4f", 0.1423, 0.1232, 0.3937], ["C", "4f", 0.2944, 0.6182, 0.8422], ["C", "4f", 0.3363, 0.6257, 0.2317], ["O", "2e", 0.5162, 0.25, 0.3908], ["O", "2e", 0.9038, 0.25, 0.5524], ["O", "4f", 0.1589, 0.0397, 0.4845], ["O", "4f", 0.4408, 0.5456, 0.2835], ["S", "2e", 0.8201, 0.25, 0.1135], ["S", "4f", 0.0995, 0.1518, 0.0022]], "relaxed_in": "r²SCAN+rVV10", "starting_structure": "a measured one from the Crystallography Open Database"}, "values": {"sites": {"Mn1": {"Vzz_1e21_V_per_m2": 3.28, "asymmetry": 0.81, "Vzz_axis": "at 50° to its shortest bond (to C)", "isotope": "55Mn", "quadrupole_coupling_size_MHz": 26.2, "highest_NQR_line_MHz": 7.14}, "Mn2": {"Vzz_1e21_V_per_m2": 3.26, "asymmetry": 0.65, "Vzz_axis": "at 56° to its shortest bond (to C)", "isotope": "55Mn", "quadrupole_coupling_size_MHz": 26.0, "highest_NQR_line_MHz": 7.3}, "H1": {"Vzz_1e21_V_per_m2": 2.76, "asymmetry": 0.05, "isotope": "2H", "quadrupole_coupling_size_MHz": 0.191, "highest_NQR_line_MHz": 0.145}, "H2": {"Vzz_1e21_V_per_m2": 2.75, "asymmetry": 0.04, "isotope": "2H", "quadrupole_coupling_size_MHz": 0.19, "highest_NQR_line_MHz": 0.145}, "H3": {"Vzz_1e21_V_per_m2": 2.78, "asymmetry": 0.04, "isotope": "2H", "quadrupole_coupling_size_MHz": 0.192, "highest_NQR_line_MHz": 0.146}, "C1": {"Vzz_1e21_V_per_m2": -6.55, "asymmetry": 0.02}, "C2": {"Vzz_1e21_V_per_m2": -6.67, "asymmetry": 0.04}, "C3": {"Vzz_1e21_V_per_m2": -6.45, "asymmetry": 0.05}, "C4": {"Vzz_1e21_V_per_m2": 3.11, "asymmetry": 0.18}, "C5": {"Vzz_1e21_V_per_m2": -6.42, "asymmetry": 0.05}, "O1": {"Vzz_1e21_V_per_m2": 0.87, "asymmetry": 0.13, "isotope": "17O", "quadrupole_coupling_size_MHz": 0.538, "highest_NQR_line_MHz": 0.161}, "O2": {"Vzz_1e21_V_per_m2": 0.88, "asymmetry": 0.62, "isotope": "17O", "quadrupole_coupling_size_MHz": 0.544, "highest_NQR_line_MHz": 0.153}, "O3": {"Vzz_1e21_V_per_m2": 0.82, "asymmetry": 0.93, "isotope": "17O", "quadrupole_coupling_size_MHz": 0.508, "highest_NQR_line_MHz": 0.136}, "O4": {"Vzz_1e21_V_per_m2": 0.73, "asymmetry": 0.6, "isotope": "17O", "quadrupole_coupling_size_MHz": 0.449, "highest_NQR_line_MHz": 0.127}, "S1": {"Vzz_1e21_V_per_m2": -16.0, "asymmetry": 0.72, "isotope": "33S", "quadrupole_coupling_size_MHz": 26.9, "highest_NQR_line_MHz": 14.6}, "S2": {"Vzz_1e21_V_per_m2": 20.0, "asymmetry": 0.34, "isotope": "33S", "quadrupole_coupling_size_MHz": 33.6, "highest_NQR_line_MHz": 17.1}}}, "ground_state": {"method": "r²SCAN+rVV10", "program": "dft", "energy_above_hull_meV_per_atom": 307, "magnetic_order": "none"}, "notes_on_the_results": {"notes": ["By Löwdin's projections, Mn1's d orbitals hold 6.03 electrons, and dxy + dx²−y² − (dxz + dyz)/2 − dz² is +0.15, with z along the axis of Vzz; Mn2's d orbitals hold 6.03 electrons, and dxy + dx²−y² − (dxz + dyz)/2 − dz² is +0.13, with z along the axis of Vzz. These counts move charge from anions to cations, so they compare only between sites with like neighbours, and to about 0.03 electron. A positive imbalance makes Vzz more positive, but uneven p orbitals, which aren't counted, often outweigh it.", "Where the asymmetry is near 1, Vzz's sign and axis say little.", "The remaining notes are on the crystal's structure and ground state.", "Its volume ends 6% smaller than in the measured structure from which it began. The calculation leaves out thermal and zero-point expansion."]}, "run_times": {"this_property": ["r²SCAN+rVV10 single point with electric field gradients (50 atoms, 60 k-points): 52 s on 16 vCPUs (Intel Xeon).", "r²SCAN+rVV10 single point (50 atoms, 60 k-points): 58 s on 16 vCPUs (Intel Xeon).", "Together these used 29 vCPU-minutes."]}}